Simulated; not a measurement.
{"material": "amorphous SiO₂/largely crystalline HfO₂ with an oxide layer of 50% B and 50% Mo", "family": "dipole layers between amorphous silica and largely crystalline hafnia", "design": {"dopant": "Mo", "codopant": "B", "share": 50}, "added_cations_1e14_per_cm2": {"B": 3.63, "Mo": 3.63}, "method": "Learned potentials made this structure. NEP89 quenched the two films, and PET-MAD relaxed them, and then, with every mass set to 25 u, melted the middle of the stack at 5000 K, held it at 3200 K for 4.5 ps, cooled it to 1400 K in 9 ps and then to 100 K, and relaxed it. r²SCAN at 500 eV (PAW, Γ point, dipole correction) then relaxed it for up to 12 steps, towards 0.12 eV/Å. Atoms tagged 0 stayed where the potentials put them, and those tagged 2 moved as one body. The undoped stacks' and crystalline oxides' values were calculated beforehand in the DFT code, with the same PAW files. A threshold shift is the vacuum step of a blank, which is the same stack with a layer of HfO₂, less this stack's.", "check_against_measurements": "This method missed its check: for six elements, differences between mean shifts were 0.32 V off, where 0.25 was allowed and predicting no change gives 0.44. That supports a large change's direction, and not its size. The other quantities are unchecked. No measured shift was compared for B. No measured shift was compared for Mo.", "limits": "There is no silicon channel, gate metal or fixed charge, and the layer was put at the interface by hand. The potentials have no explicit long-range electrostatics. PET-MAD's energies favour large dipoles more than r²SCAN's do, so it probably exaggerates differences between layers. The slab's free faces can set its gap. The melt's height is fixed by an assumed volume for each oxide, which the added thickness mostly repeats.", "note": "This is one small glass. Its step scatters from glass to glass by 0.6 to 1.2 V, depending on the layer, so only the mean of many is a prediction. A state's shares are as the DFT code divides it among the atoms, and another division would give other shares.", "zero_of_the_shifts": "The blank only adds HfO₂ to HfO₂, which should shift nothing, yet its vacuum step lies 0.26 ± 0.05 V from that of the stack with no layer, for an unknown cause. So the zero of these shifts is unsure by about that much, and those from the blank were mostly more negative than the measured ones. This layer's mean shift is negative from the blank and positive from the stack with no layer, so the calculation doesn't show which way it moves a threshold.", "threshold_shift_of_all_cells_V": {"mean": -0.224, "standard_error": 0.072, "cells": 122, "mean_from_the_stack_with_no_layer": 0.048}, "r2SCAN": {"vacuum_step_hafnia_less_silica_eV": -0.757, "slab_gap_eV": 1.895, "highest_filled_state_shares": {"O": 0.95, "Si": 0.0, "Hf": 0.05, "B": 0.0, "Mo": 0.0}, "lowest_empty_state_shares": {"O": 0.36, "Si": 0.0, "Hf": 0.03, "B": 0.0, "Mo": 0.61}, "threshold_shift_V": -0.209, "largest_force_left_eV_per_angstrom": 0.025, "dopants": {"B": {"effective_coordination_number": 2.99, "oxygen_bond_angstrom": 1.371, "share_of_its_oxygens_on_Si": 0.58, "share_of_its_oxygens_on_Hf": 0.25}, "Mo": {"effective_coordination_number": 4.2, "oxygen_bond_angstrom": 1.804, "share_of_its_oxygens_on_Si": 0.11, "share_of_its_oxygens_on_Hf": 0.56}}, "Si_O_Si_bridges": 43, "oxygens_on_one_Si": 10, "O_O_bonds": 0}, "HSE06_on_that_structure": {"vacuum_step_hafnia_less_silica_eV": -0.79, "slab_gap_eV": 2.894}, "structure_from_the_learned_potentials": {"cell_angstrom": [10.5, 10.5, 30.0], "elements": "O Si Si Si O O O Si O O O O O O O Si O O Si Si O O Si O O Si O O Si O Si O Si O Si O O O Si O O O O O Si Si O O O Si O O O O Si O O Si O O O O O Si O Si O Si Si Si O O O O Hf O O O Hf Hf O Hf O Hf Hf O O Hf O O O O Hf O O O O Hf Hf O O O Hf O O Hf O O O O Hf O Hf Hf O O Hf Hf Hf O O O O O O O O O Hf O O Hf Hf Hf Hf O O O O Hf O O O O O O B O O O O O O B O O B Mo Mo O Mo O Mo O O O O O O B", "tags": "00010101100101010011101101110001011110000001000010010101011110101100010112121211111222221212111212222222112122211212121121221211112122121122211111111111111111111111111111", "positions_angstrom": [[7.743, 0.365, 5.679], [9.655, 6.299, 8.298], [7.18, 1.645, 6.554], [8.745, 5.874, 11.039], [1.966, 5.513, 5.881], [2.665, 3.862, 9.831], [10.245, 7.582, 7.513], [2.171, 9.501, 10.446], [1.589, 0.445, 10.972], [6.762, 8.245, 5.485], [7.498, 1.3, 8.132], [9.443, 0.668, 10.441], [8.402, 5.485, 7.647], [6.516, 7.68, 17.273], [0.429, 5.288, 8.22], [8.059, 10.251, 13.848], [3.124, 0.401, 6.906], [3.268, 7.054, 7.644], [1.202, 7.213, 11.911], [2.329, 4.596, 11.228], [7.776, 4.84, 10.251], [9.973, 4.476, 5.928], [4.993, 5.715, 11.362], [5.136, 7.122, 12.189], [5.882, 6.712, 7.472], [10.488, 3.517, 12.06], [9.385, 6.716, 9.823], [7.087, 10.355, 10.263], [1.796, 0.036, 7.776], [5.55, 1.588, 6.355], [4.544, 6.226, 8.23], [1.416, 5.914, 10.964], [3.195, 3.532, 8.322], [9.634, 4.864, 11.928], [8.927, 2.419, 14.548], [9.714, 3.101, 15.829], [1.543, 3.776, 12.401], [1.057, 1.199, 8.67], [6.973, 10.341, 8.681], [4.412, 6.795, 5.346], [4.245, 4.676, 7.848], [9.366, 8.758, 5.494], [4.045, 2.17, 8.431], [3.677, 5.026, 11.949], [7.913, 9.271, 6.074], [8.308, 4.665, 6.25], [7.144, 5.593, 5.447], [2.264, 9.379, 8.821], [2.728, 10.406, 17.508], [2.872, 6.86, 6.066], [5.365, 10.351, 8.323], [4.812, 6.235, 9.827], [7.734, 9.245, 7.723], [3.6, 9.109, 11.121], [6.051, 6.814, 5.86], [0.135, 2.8, 10.612], [7.751, 3.126, 6.224], [7.953, 1.014, 11.019], [7.732, 0.65, 12.555], [1.036, 8.455, 10.906], [10.425, 7.242, 12.889], [1.903, 3.441, 7.31], [8.78, 7.602, 20.777], [0.908, 4.65, 6.787], [2.544, 7.38, 12.792], [3.911, 8.181, 12.426], [0.64, 10.018, 6.805], [0.274, 8.526, 6.313], [4.538, 0.976, 7.473], [0.431, 1.276, 10.165], [1.712, 7.989, 5.676], [8.891, 0.825, 14.768], [9.775, 2.641, 13.194], [2.178, 5.756, 22.833], [9.823, 2.035, 20.433], [10.151, 2.261, 22.627], [8.477, 5.753, 19.015], [2.178, 9.257, 22.836], [4.387, 2.008, 20.585], [4.764, 5.832, 20.594], [7.401, 2.553, 10.868], [9.815, 5.849, 20.546], [6.452, 9.326, 19.323], [3.644, 9.256, 24.234], [6.308, 0.513, 23.132], [7.424, 2.264, 22.834], [4.896, 5.762, 22.65], [6.308, 7.511, 23.132], [3.478, 7.449, 21.007], [4.939, 0.51, 24.606], [2.82, 2.561, 18.984], [7.754, 4.013, 24.65], [10.106, 9.277, 20.455], [3.53, 4.072, 20.844], [8.291, 2.347, 18.995], [7.421, 9.262, 22.837], [8.88, 8.919, 13.439], [3.644, 2.255, 24.234], [8.901, 2.261, 24.214], [10.193, 7.511, 24.581], [7.753, 0.514, 24.649], [10.149, 5.76, 22.627], [3.643, 5.756, 24.232], [4.896, 9.261, 22.65], [9.121, 8.592, 18.539], [4.657, 6.848, 17.37], [2.496, 7.505, 24.65], [0.642, 0.522, 21.011], [2.496, 4.006, 24.65], [4.939, 7.507, 24.607], [1.064, 0.506, 23.115], [8.932, 3.975, 20.753], [2.175, 7.385, 19.46], [1.064, 4.006, 23.112], [5.977, 0.632, 20.977], [2.496, 0.505, 24.655], [7.366, 7.493, 19.255], [8.901, 5.76, 24.214], [7.316, 4.06, 19.384], [0.988, 3.689, 20.801], [10.194, 4.008, 24.582], [0.782, 7.513, 21.012], [10.192, 0.511, 24.582], [4.939, 4.01, 24.608], [6.098, 7.41, 20.974], [4.897, 2.263, 22.651], [4.158, 8.173, 18.802], [2.295, 7.493, 17.284], [4.766, 9.213, 20.512], [10.361, 9.704, 16.807], [2.179, 2.255, 22.836], [6.946, 0.816, 19.039], [1.063, 7.507, 23.112], [8.9, 9.26, 24.214], [6.248, 9.569, 16.514], [7.423, 5.761, 22.835], [3.401, 5.622, 18.894], [6.162, 4.315, 21.041], [7.754, 7.51, 24.649], [6.308, 4.012, 23.133], [10.149, 9.261, 22.627], [1.124, 9.032, 18.984], [3.537, 0.257, 20.38], [8.73, 0.287, 20.256], [4.163, 9.112, 13.716], [4.485, 8.449, 15.944], [3.632, 8.883, 14.946], [8.212, 7.029, 12.076], [7.931, 5.937, 15.276], [1.611, 1.692, 15.973], [6.753, 9.851, 14.659], [1.626, 4.136, 17.372], [5.676, 0.614, 17.457], [9.144, 7.742, 12.814], [5.739, 2.533, 19.241], [5.242, 5.374, 15.883], [7.05, 3.882, 10.908], [2.235, 4.123, 19.485], [6.898, 4.66, 15.645], [5.907, 5.861, 18.875], [1.668, 9.225, 17.006], [0.945, 5.683, 19.304], [0.671, 2.714, 16.921], [7.28, 4.087, 17.231], [0.253, 1.982, 18.494], [2.297, 9.099, 15.218], [8.082, 10.265, 17.283], [7.475, 3.204, 14.535], [5.994, 4.426, 11.601], [9.179, 9.506, 17.53]]}, "structure_after_r2SCAN": {"cell_angstrom": [10.5, 10.5, 30.0], "elements": "O Si Si Si O O O Si O O O O O O O Si O O Si Si O O Si O O Si O O Si O Si O Si O Si O O O Si O O O O O Si Si O O O Si O O O O Si O O Si O O O O O Si O Si O Si Si Si O O O O Hf O O O Hf Hf O Hf O Hf Hf O O Hf O O O O Hf O O O O Hf Hf O O O Hf O O Hf O O O O Hf O Hf Hf O O Hf Hf Hf O O O O O O O O O Hf O O Hf Hf Hf Hf O O O O Hf O O O O O O B O O O O O O B O O B Mo Mo O Mo O Mo O O O O O O B", "tags": "00010101100101010011101101110001011110000001000010010101011110101100010112121211111222221212111212222222112122211212121121221211112122121122211111111111111111111111111111", "positions_angstrom": [[7.743, 0.365, 5.679], [9.655, 6.299, 8.298], [7.18, 1.645, 6.554], [8.897, 5.703, 11.064], [1.966, 5.513, 5.881], [2.692, 3.824, 9.834], [10.245, 7.582, 7.513], [2.255, 9.465, 10.467], [1.659, 0.403, 10.97], [6.762, 8.245, 5.485], [7.498, 1.3, 8.132], [9.496, 0.579, 10.446], [8.402, 5.485, 7.647], [6.972, 7.309, 17.538], [0.429, 5.288, 8.22], [8.242, 10.088, 13.91], [3.124, 0.401, 6.906], [3.268, 7.054, 7.644], [1.321, 7.162, 11.932], [2.444, 4.557, 11.242], [8.015, 4.612, 10.252], [9.973, 4.476, 5.928], [5.104, 5.684, 11.323], [5.249, 7.076, 12.154], [5.882, 6.712, 7.472], [10.658, 3.412, 12.168], [9.439, 6.636, 9.855], [7.118, 10.304, 10.262], [1.796, 0.036, 7.776], [5.55, 1.588, 6.355], [4.544, 6.226, 8.23], [1.536, 5.871, 10.978], [3.195, 3.532, 8.322], [9.772, 4.736, 12.021], [9.358, 2.129, 14.746], [10.191, 2.632, 16.068], [1.714, 3.721, 12.423], [1.057, 1.199, 8.67], [6.973, 10.341, 8.681], [4.412, 6.795, 5.346], [4.245, 4.676, 7.848], [9.366, 8.758, 5.494], [4.045, 2.17, 8.431], [3.813, 4.967, 11.927], [7.913, 9.271, 6.074], [8.308, 4.665, 6.25], [7.144, 5.593, 5.447], [2.264, 9.379, 8.821], [3.202, 9.913, 17.736], [2.872, 6.86, 6.066], [5.365, 10.351, 8.323], [4.84, 6.236, 9.811], [7.734, 9.245, 7.723], [3.669, 9.112, 11.222], [6.051, 6.814, 5.86], [0.202, 2.702, 10.717], [7.751, 3.126, 6.224], [8.018, 0.893, 11.078], [7.889, 0.486, 12.615], [1.142, 8.402, 10.929], [10.532, 7.123, 12.879], [1.903, 3.441, 7.31], [9.304, 7.131, 21.055], [0.908, 4.65, 6.787], [2.654, 7.334, 12.822], [4.034, 8.121, 12.489], [0.64, 10.018, 6.805], [0.274, 8.526, 6.313], [4.538, 0.976, 7.473], [0.476, 1.211, 10.188], [1.712, 7.989, 5.676], [9.276, 0.527, 14.764], [10.094, 2.531, 13.373], [2.719, 5.245, 23.129], [10.376, 1.517, 20.71], [10.692, 1.75, 22.922], [8.998, 5.271, 19.324], [2.72, 8.746, 23.132], [4.945, 1.527, 20.88], [5.312, 5.326, 20.878], [7.42, 2.414, 10.976], [10.331, 5.377, 20.848], [7.004, 8.836, 19.696], [4.186, 8.744, 24.529], [6.85, 0.002, 23.428], [7.966, 1.753, 23.13], [5.438, 5.251, 22.945], [6.85, 7.0, 23.428], [4.014, 6.932, 21.293], [5.481, -0.002, 24.902], [3.421, 2.051, 19.242], [8.296, 3.502, 24.946], [10.634, 8.772, 20.737], [4.06, 3.576, 21.138], [8.841, 1.841, 19.272], [7.963, 8.751, 23.133], [8.925, 8.705, 13.458], [4.186, 1.744, 24.53], [9.443, 1.75, 24.51], [10.735, 7.0, 24.877], [8.294, 0.003, 24.945], [10.691, 5.249, 22.922], [4.185, 5.245, 24.527], [5.438, 8.75, 22.946], [9.608, 8.133, 18.799], [5.141, 6.452, 17.633], [3.038, 6.994, 24.946], [1.176, 0.002, 21.295], [3.038, 3.495, 24.945], [5.481, 6.996, 24.903], [1.606, -0.005, 23.41], [9.507, 3.471, 21.027], [2.712, 6.859, 19.754], [1.606, 3.495, 23.408], [6.524, 0.154, 21.276], [3.037, -0.006, 24.95], [7.872, 7.015, 19.521], [9.443, 5.249, 24.51], [7.874, 3.553, 19.678], [1.561, 3.084, 21.047], [10.736, 3.496, 24.878], [1.314, 7.022, 21.302], [10.733, -0.0, 24.878], [5.481, 3.498, 24.904], [6.637, 6.891, 21.272], [5.439, 1.752, 22.947], [4.673, 7.722, 19.1], [2.862, 6.976, 17.57], [5.297, 8.725, 20.822], [10.855, 9.218, 17.068], [2.72, 1.744, 23.132], [7.476, 0.307, 19.332], [1.605, 6.996, 23.408], [9.442, 8.749, 24.51], [6.722, 9.173, 16.692], [7.965, 5.25, 23.131], [3.921, 5.107, 19.188], [6.708, 3.809, 21.322], [8.296, 6.999, 24.944], [6.85, 3.5, 23.428], [10.691, 8.75, 22.922], [1.632, 8.486, 19.238], [4.087, -0.219, 20.699], [9.268, -0.214, 20.543], [4.441, 8.842, 13.873], [4.988, 8.025, 16.064], [4.057, 8.462, 15.134], [8.303, 6.813, 12.117], [8.467, 5.553, 15.677], [2.107, 1.217, 16.203], [6.999, 9.785, 14.846], [2.07, 3.589, 17.731], [6.13, 0.057, 17.813], [9.228, 7.558, 12.823], [6.298, 2.031, 19.528], [5.741, 4.977, 16.168], [7.176, 3.76, 10.908], [2.778, 3.584, 19.76], [7.4, 4.286, 15.984], [6.416, 5.421, 19.132], [2.153, 8.704, 17.293], [1.479, 5.164, 19.651], [1.14, 2.178, 17.182], [7.776, 3.623, 17.538], [0.776, 1.367, 18.723], [2.737, 8.538, 15.5], [8.572, 9.771, 17.472], [7.894, 2.884, 14.803], [6.129, 4.42, 11.509], [9.669, 9.022, 17.771]]}, "run_times": ["melt and quench of 2 cells with the learned potential PET-MAD, 64 runs (170 atoms): 2,168 to 5,358 s each on 4 vCPUs (AMD EPYC, Intel Xeon).", "r²SCAN relaxation, 128 runs (170 atoms): 112 to 1,341 s each on 16 vCPUs (AMD EPYC, Intel Xeon).", "HSE06 single point, 4 runs (170 atoms): 652 to 922 s each on 16 vCPUs (AMD EPYC, Intel Xeon)."]}